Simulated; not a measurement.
{"formula": "Ti5NbBi2", "space_group": "P-4m2", "property": "electric field gradients and quadrupole couplings", "method": {"name": "r²SCAN", "program": "dft", "known_error": "In our tests on 74 crystals, none a known magnet or with a U, 83 quadrupole couplings lay typically 10% from the measured ones, but small ones can be far off, and in four salts with nearly degenerate d orbitals Fe's Mössbauer splittings were mostly 1.6 to 3 times too large."}, "notes": ["The gradients are for atoms at rest. Vzz is the tensor's principal value of largest size. A coupling is the size of eQVzz/h, for the isotope's tabulated quadrupole moment Q (Stone, IAEA, INDC(NDS)-0833, 2021, and for Bi arXiv:2503.19488). A site's number counts its element's sites in the structure's order. The gradients are calculated with harder PAW data than usual, which can change the gradients at elements other than Bi by about a tenth.", "Spin–orbit coupling is left out, which can move the gradients at and beside Bi. In our tests it moved some heavy elements' by next to nothing, and Bi's in Bi₂Se₃ by over half.", "The gradients are those of the magnetic state, whose order, uneven filling of the orbitals or slight distortion can give a site a gradient or an asymmetry that the structure's symmetry forbids. Where it makes a site's atoms differ, the largest is given. An NQR line leaves out the hyperfine field of that order, which would split it.", "The remaining notes are on the crystal's structure and ground state.", "r²SCAN can give a metal moments that are too large, or that the real one lacks, and can choose the wrong order."], "caution": "Some of these results are doubtful; see the notes after them.", "structure": {"cell": {"a": 5.321, "c": 5.318}, "sites": [["Ti", "1a", 0, 0, 0], ["Ti", "4k", 0.2473, 0.5, 0.2643], ["Nb", "1d", 0, 0, 0.5], ["Bi", "2g", 0, 0.5, 0.7628]], "relaxed_in": "r²SCAN", "starting_structure": "a guess, made by putting other elements into another crystal's structure, and relaxing or resizing it with learned potentials"}, "values": {"sites": {"Ti1": {"Vzz_1e21_V_per_m2": -4.39, "asymmetry": 0.0, "isotope": "49Ti", "quadrupole_coupling_size_MHz": 26.2, "highest_NQR_line_MHz": 5.61}, "Ti2": {"Vzz_1e21_V_per_m2": -1.58, "asymmetry": 0.68, "isotope": "49Ti", "quadrupole_coupling_size_MHz": 9.42, "highest_NQR_line_MHz": 1.92}, "Nb": {"Vzz_1e21_V_per_m2": 0.84, "asymmetry": 0.0, "isotope": "93Nb", "quadrupole_coupling_size_MHz": 6.48, "highest_NQR_line_MHz": 1.08}, "Bi": {"Vzz_1e21_V_per_m2": 2.23, "asymmetry": 0.11, "Vzz_axis": "at right angles to c", "isotope": "209Bi", "quadrupole_coupling_size_MHz": 22.7, "highest_NQR_line_MHz": 3.79}}}, "ground_state": {"method": "r²SCAN", "program": "dft", "energy_above_hull_meV_per_atom": 26, "magnetic_order": "ferromagnetic"}, "notes_on_the_results": {"notes": ["Among the atoms of Bi, Vzz lies along 2 different directions.", "By Löwdin's projections, Bi's p orbital along the axis of Vzz holds 1.29 electrons, and the two across it 1.27 each on average. These counts move charge from anions to cations, so they compare only between sites with like neighbours, and to about 0.03 electron. In our tests an imbalance of under 0.2 electron followed the gradient poorly.", "At Ti1, Ti2 and Nb, a coarser mesh of k-points may change the gradient by up to a quarter, or by 0.04 × 10²¹ V/m² where it is small."]}, "run_times": {"this_property": ["r²SCAN single point with electric field gradients, 2 runs (8 atoms, spin-polarised, 800 eV cutoff): 1.8 min (1,152 k-points) and 3.8 min (2,560 k-points) on 16 vCPUs (AMD EPYC).", "r²SCAN single point (8 atoms, 600 k-points, spin-polarised): 1.9 min on 4 vCPUs (AMD EPYC).", "Together these used 97 vCPU-minutes."]}}